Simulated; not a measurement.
{"formula": "La2O2Se", "space_group": "P-3m1", "property": "surface energy and band edges", "of": {"face": "(1 0 -1 0)", "termination": "half a plane of Se, with LaO at 1.18 Å beneath it as cut"}, "method": {"name": "r²SCAN on a slab, with HSE06 for the band edges that are marked so", "program": "dft", "known_error": "In our tests on ten faces, ionisation energies were on average 0.4 eV off in HSE06 and 0.8 in r²SCAN, and up to 1.1 and 1.7 too low (MgO), and seven faces' affinities 0.3 and 0.4 eV off on average, and up to 0.9 and 1.2; the surface energy is untested."}, "notes": ["The band edges are the crystal's own, and leave out the face's states in the gap.", "The cut leaves half of one plane on each side, and a face that ends in a whole plane can have very different values.", "The cut breaks 10.2 La–Se (3.14 Å) and 6.8 La–O (2.45 Å) bonds per nm², for the two new faces together.", "The slab is bare and stoichiometric. A learned potential (PET-OMat) chose its cut and starting positions, from which r²SCAN relaxed it, with its middle held. A reconstruction may have been missed.", "The remaining notes are on the crystal's structure and ground state.", "The gap in r²SCAN is typically 20 to 30% too narrow, by our tests."], "values": {"surface_energy_J_per_m2": 0.94, "ionisation_energy_eV": 5.54, "electron_affinity_eV": 2.78, "ionisation_energy_hse06_eV": 5.86, "electron_affinity_hse06_eV": 2.48, "gap_at_face_eV": 2.49, "filled_surface_states_above_valence_top_eV": 0.27, "tensile_surface_stress_averaged_over_directions_N_per_m": -0.2, "outer_atoms_move_out_from_slab_middle_A": {"Se": 0.07}}, "structure": {"cell": {"a": 4.093, "c": 7.172}, "sites": [["La", "2d", "1/3", "2/3", 0.2885], ["O", "2d", "1/3", "2/3", 0.6236], ["Se", "1a", 0, 0, 0]], "relaxed_in": "r²SCAN", "starting_structure": "a measured one from the Crystallography Open Database", "slab": {"atoms": 60, "thickness_A": 21.3, "surface_cell": {"a": 7.17, "b": 8.19, "gamma": 90.0}}}, "ground_state": {"method": "r²SCAN", "program": "dft", "energy_above_hull_meV_per_atom": 0, "magnetic_order": "none"}, "run_times": {"this_property": ["The learned potential PET-OMat, first guess at the structure, which DFT may not use (5 atoms): 9 s on 4 vCPUs (AMD EPYC).", "The learned potential PET-OMat, screening and relaxations of candidate slabs, 3 runs (at most 128 atoms): from 16 s (1 face) to 2.3 min (12 faces) on 16 vCPUs, summing to 3.3 min.", "r²SCAN relaxation in a fixed cell, 4 runs (cell with vacuum): from 13 s (25 atoms, 8 k-points, 4 steps) to 38 s (60 atoms, 6 k-points, 5 steps) on 16 vCPUs (AMD EPYC), summing to 97 s.", "r²SCAN relaxation in a fixed cell, 2 runs (16 k-points, cell with vacuum): 12 s (10 atoms, 4 steps) and 15 s (15 atoms, 2 steps) on 4 vCPUs (AMD EPYC).", "r²SCAN single point, 9 runs: from 6 s (5 atoms, 100 k-points) to 47 s (40 atoms, 4 k-points, cell with vacuum) on 4 vCPUs (AMD EPYC), summing to 2.7 min.", "r²SCAN single point, 3 runs (cell with vacuum): from 15 s (40 atoms, 9 k-points) to 22 s (60 atoms, 9 k-points) on 16 vCPUs (AMD EPYC), summing to 54 s.", "r²SCAN single point with band energies, 2 runs (cell with vacuum): 45 s (35 atoms, 15 k-points, bands at 32 k-points) and 67 s (60 atoms, 9 k-points, bands at 16 k-points) on 16 vCPUs (AMD EPYC).", "r²SCAN single point with band energies, 3 runs: from 6 s (5 atoms, 144 k-points, bands at 1 k-point) to 21 s (15 atoms, 25 k-points, bands at 16 k-points, cell with vacuum) on 4 vCPUs (AMD EPYC), summing to 33 s.", "HSE06 single point (5 atoms, 144 k-points): 6 s on 16 vCPUs (AMD EPYC).", "HSE06 single point, 3 runs (cell with vacuum): from 28 s (10 atoms, 9 k-points) to 19 min (40 atoms, 4 k-points) on 16 vCPUs (AMD EPYC), summing to 26 min.", "Together these used 9.2 vCPU-hours.", "These runs were for 3 cuts of its faces together."]}}